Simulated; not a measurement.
{"material": "Co4SnSb12", "space_group": "Im-3 (204)", "method": "Plane-wave PAW DFT in our DFT code, on a perfect, fully ordered crystal, which may really be disordered, or stable only at another pressure or temperature. The main method, r²SCAN, relaxed it at 0 K within its space group, and searched its primitive cell for a lower electronic or magnetic state. Its Fermi surface is in r²SCAN, PBEsol, LAK (the meta-GGA of Lebeda, Aschebrock and Kümmel), HSE06 and r²SCAN with spin–orbit coupling, all from that structure and any moments, with no further search. Spin–orbit coupling is left out unless it's named. The interpolated bands were cut into sheets at a row of energies, for a thermal mean at 295 K, and Chambers's formula was summed over the electrons' semiclassical orbits on them, without magnetic breakdown. Except in any section on phonons, the scattering isn't calculated. Every state is assumed to have either the same mean free path λ or the same relaxation time, whose size then cancels from the weak-field Hall coefficient. In PBEsol the sheets are the program's coarser ones, since the run with the usual ones failed. The Hall tensors for assumed scattering in PBEsol, at 295 K, and any bands' parts of them, come instead from further runs, in which our own code summed the weak-field limit of Chambers's formula over the sheets' triangles, with no orbits. Those sheets were cut at the usual accuracy.", "definitions": "The Hall tensor R is that of E = (R B) × J, and is negative for electrons. Its mean is a third of its trace. The Hall density is 1/|eR|, from that mean, and counts the carriers only for a single round pocket. ρλ is the resistivity times an equal path, and its mean is that of the mean conductivity. The Hall mobility is the size of the mean R over the mean resistivity, so in an anisotropic metal it mixes directions. It's left out where the anisotropy is extreme, or puts it above the mobility for every choice of axes. The ballistic conductance is per area of the named plane. x lies along a, y in the plane of a and b, and z at right angles to both.", "tests": "Our tests, as shares of a Hall tensor's largest component (or of 0.5e-10 m³/C, if that is more), for assumed scattering: in the main method, finer meshes and sheets moved about 4,000 metals' tensors at 0 K by a median 0.3%, about one in 100 by over 10%, and the worst by 56%. Our own sum over the triangles stands in for the orbits where the usual sheets failed, where ρλ differs over tenfold between directions, or where the tensors at 0 and 295 K lie very far apart. In PBEsol, VASP with BoltzTraP2 repeated 131 cells of up to 8 atoms within a median 2.5% for equal paths and 5% for equal times, though a tenth were over about 20% off, and the worst 73%. The finer settings moved the mean transverse magnetoresistance at 100 T nm by a median 0.3% of itself and up to 20%, where it's over 0.001%. HSE06's k-mesh is twice as coarse as the others', and neither it nor the phonons' meshes were tested.", "lab_check": "Our Hall coefficients missed their lab check, which was fixed beforehand for equal paths. In 15 nonmagnetic compounds at room temperature, two of them silicides and none an aluminide, the main method's differed from the measured ones by a median 59%, with one sign wrong, and 5 of 14 elements' signs were wrong too. For equal times the compounds' differed by 57%, with no sign wrong. With the phonons' own scattering they differed by 39%, with no sign wrong, in the 14 that gave a value. Most of the measurements are of films or were read off figures, and three doubtful ones were left out. Other studies of three of our worst misses, which we looked for only afterwards, differ from those used by up to tenfold and lie nearer to ours, so these figures may overstate our errors up to twofold.", "doubts": ["Some of these results are doubtful; see the notes after them."], "with_the_phonons'_scattering": "Its phonons weren't calculated, so its stability is unchecked too.", "Hall_coefficient_at_295_K_for_assumed_scattering_1e-10_m3_C": {"r²SCAN": {"equal_mean_free_paths": -4.14, "equal_relaxation_times": -3.5}, "PBEsol": {"equal_mean_free_paths": -4.43, "equal_relaxation_times": -3.63}, "LAK": {"equal_mean_free_paths": -4.04, "equal_relaxation_times": -3.46}, "HSE06": {"equal_mean_free_paths": -3.75, "equal_relaxation_times": -3.3}, "r²SCAN with spin–orbit coupling": {"equal_mean_free_paths": -6.78, "equal_relaxation_times": -3.21}}, "its_mean_for_equal_paths": {"sign": "All 5 methods with a value have it negative, though they share that assumption.", "range_across_methods_1e-10_m3_C": 3.03, "as_percent_of_their_mean_size": 65.0}, "from_that_mean": {"r²SCAN": {"sign": "as of electrons", "Hall_density_1e22_per_cm3": 1.51, "Hall_density_per_atom": 0.338, "Hall_mobility_for_each_nm_of_path_cm2_V_s": 1.52}, "PBEsol": {"sign": "as of electrons", "Hall_density_1e22_per_cm3": 1.41, "Hall_density_per_atom": 0.316, "Hall_mobility_for_each_nm_of_path_cm2_V_s": 1.64}, "LAK": {"sign": "as of electrons", "Hall_density_1e22_per_cm3": 1.54, "Hall_density_per_atom": 0.346, "Hall_mobility_for_each_nm_of_path_cm2_V_s": 1.49}, "HSE06": {"sign": "as of electrons", "Hall_density_1e22_per_cm3": 1.66, "Hall_density_per_atom": 0.373, "Hall_mobility_for_each_nm_of_path_cm2_V_s": 1.38}, "r²SCAN with spin–orbit coupling": {"sign": "as of electrons", "Hall_density_1e22_per_cm3": 0.92, "Hall_density_per_atom": 0.206, "Hall_mobility_for_each_nm_of_path_cm2_V_s": 2.12}}, "by_band_in_r²SCAN_for_equal_paths": {"about": "The bands near the Fermi level, upwards in energy, but for those with next to no part. Two that a screw axis sticks together on a face of the zone count as one.", "bands": [{"percent_of_the_conductivity": 42.2, "part_of_the_mean_Hall_coefficient_1e-10_m3_C": 6.8}, {"percent_of_the_conductivity": 47.4, "part_of_the_mean_Hall_coefficient_1e-10_m3_C": -8.49}, {"percent_of_the_conductivity": 10.4, "part_of_the_mean_Hall_coefficient_1e-10_m3_C": -2.44}]}, "magnetoresistance": {"about": "The rise of the resistivity in a field, in % and to no finer than 0.001, for equal paths. It depends only on the field times the path. A mean is over fields and currents along x, y and z. These values have no lab check.", "transverse_mean": {"r²SCAN": {"100 T nm": 3.9, "1000 T nm": 71.0}, "PBEsol": {"100 T nm": 4.3, "1000 T nm": 72.0}, "LAK": {"100 T nm": 3.8, "1000 T nm": 70.0}, "HSE06": {"100 T nm": 3.6, "1000 T nm": 69.0}, "r²SCAN with spin–orbit coupling": {"100 T nm": 2.4, "1000 T nm": 66.0}}, "longitudinal_mean": {"r²SCAN": {"100 T nm": 1.9, "1000 T nm": 20.0}, "PBEsol": {"100 T nm": 2.0, "1000 T nm": 20.0}, "LAK": {"100 T nm": 2.0, "1000 T nm": 22.0}, "HSE06": {"100 T nm": 1.9, "1000 T nm": 23.0}, "r²SCAN with spin–orbit coupling": {"100 T nm": 0.68, "1000 T nm": 10.0}}}, "Fermi_surface": {"r²SCAN": {"rho_lambda_1e-16_ohm_m2": 27.2, "mean_speed_1e5_m_s": 4.83, "ballistic_conductance_1e15_S_m2": {"(001)": 0.256, "(110)": 0.279, "(111)": 0.288}}, "PBEsol": {"rho_lambda_1e-16_ohm_m2": 27.1, "mean_speed_1e5_m_s": 4.44, "ballistic_conductance_1e15_S_m2": {"(001)": 0.258, "(110)": 0.279, "(111)": 0.288}}, "LAK": {"rho_lambda_1e-16_ohm_m2": 27.2, "mean_speed_1e5_m_s": 5.08, "ballistic_conductance_1e15_S_m2": {"(001)": 0.256, "(110)": 0.28, "(111)": 0.288}}, "HSE06": {"rho_lambda_1e-16_ohm_m2": 27.2, "mean_speed_1e5_m_s": 6.04, "ballistic_conductance_1e15_S_m2": {"(001)": 0.254, "(110)": 0.279, "(111)": 0.288}}, "r²SCAN with spin–orbit coupling": {"rho_lambda_1e-16_ohm_m2": 31.9, "mean_speed_1e5_m_s": 4.53, "ballistic_conductance_1e15_S_m2": {"(001)": 0.219, "(110)": 0.239, "(111)": 0.245}}}, "at_0_K": {"Hall_coefficient_1e-10_m3_C": {"r²SCAN": {"equal_mean_free_paths": -3.92, "equal_relaxation_times": -3.58}}, "largest_change_of_a_component_with_finer_meshes_and_sheets_in_r²SCAN": {"equal_mean_free_paths": {"1e-10_m3_C": 0.013, "percent_of_the_largest_component": 0.3}, "equal_relaxation_times": {"1e-10_m3_C": 0.015, "percent_of_the_largest_component": 0.4}}}, "copper_calculated_likewise": {"Hall_coefficient_at_295_K_1e-10_m3_C": {"with_the_phonons'_scattering": {"r²SCAN": -0.399, "PBEsol": -0.389, "RPBE": -0.477}, "equal_mean_free_paths": {"r²SCAN": -0.357, "PBEsol": -0.358, "LAK": -0.35, "HSE06": -0.375}, "equal_relaxation_times": {"r²SCAN": -0.452, "PBEsol": -0.453, "LAK": -0.444, "HSE06": -0.472}}, "transverse_magnetoresistance_at_100_T_nm_percent": {"r²SCAN": 0.027, "PBEsol": 0.027, "LAK": 0.027, "HSE06": 0.028}}, "structure_in_r²SCAN": {"conventional_cell": {"lengths_A": [9.1368, 9.1368, 9.1368], "angles_deg": [90.0, 90.0, 90.0]}, "primitive_vectors_A": [[-4.5684, 4.5684, 4.5684], [4.5684, -4.5684, 4.5684], [4.5684, 4.5684, -4.5684]], "fractional_sites": [["Co", 0.5, 0.5, 0.5], ["Co", 0.0, 0.0, 0.5], ["Co", 0.0, 0.5, 0.0], ["Co", 0.5, 0.0, 0.0], ["Sn", 0.0, 0.0, 0.0], ["Sb", 0.4908, 0.3325, 0.1584], ["Sb", 0.1741, 0.3325, 0.8416], ["Sb", 0.8259, 0.6675, 0.1584], ["Sb", 0.5092, 0.6675, 0.8416], ["Sb", 0.1584, 0.4908, 0.3325], ["Sb", 0.8416, 0.1741, 0.3325], ["Sb", 0.1584, 0.8259, 0.6675], ["Sb", 0.8416, 0.5092, 0.6675], ["Sb", 0.3325, 0.1584, 0.4908], ["Sb", 0.3325, 0.8416, 0.1741], ["Sb", 0.6675, 0.1584, 0.8259], ["Sb", 0.6675, 0.8416, 0.5092]]}, "notes_on_the_results": {"doubts": ["In HSE06 the program warned of a possible lower state, with a gap or unpaired spins, though true metals can get that warning too. None was searched for.", "In r²SCAN its bands' parts of the mean Hall coefficient for equal paths nearly cancel, so unequal scattering could change even its sign."]}, "run_times": ["r²SCAN relaxation of the crystal, with a search for lower electronic states, in our DFT code (17 atoms): 221 s on 32 vCPUs (Intel Xeon).", "r²SCAN Fermi sheets at 295 K, with their orbits in a magnetic field, in our DFT code (17 atoms): 390 s on 16 vCPUs (AMD EPYC).", "r²SCAN Fermi sheets at 0 K, with their orbits in a magnetic field, in our DFT code, 2 runs (17 atoms): 82 to 156 s each on 16 vCPUs (Intel Xeon).", "PBEsol Fermi sheets at 295 K, with their orbits in a magnetic field, in our DFT code, in which at least one calculation stopped for want of memory: 177 s on 16 vCPUs (AMD EPYC).", "PBEsol Fermi sheets at 295 K, with their orbits in a magnetic field, in our DFT code (17 atoms): 48 s on 16 vCPUs (AMD EPYC).", "LAK Fermi sheets at 295 K, with their orbits in a magnetic field, in our DFT code (17 atoms): 317 s on 16 vCPUs (Intel Xeon).", "HSE06 Fermi sheets at 295 K, with their orbits in a magnetic field, in our DFT code (17 atoms): 280 s on 16 vCPUs (AMD EPYC).", "r²SCAN with spin–orbit coupling Fermi sheets at 295 K, with their orbits in a magnetic field, in our DFT code (17 atoms): 377 s on 16 vCPUs (Intel Xeon).", "PBEsol Fermi sheets at 295 K, for the sum over their triangles, in our DFT code, 2 runs (17 atoms): 39 to 294 s each on 16 vCPUs (AMD EPYC)."]}